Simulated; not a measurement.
{"formula": "Sr4BiI5", "space_group": "C2/m", "property": "point defect", "of": {"defect": "Te on Bi's site"}, "method": {"name": "HSE06 supercell at one k-point, with the atoms held where r²SCAN+rVV10 left them after a search in PBEsol, and corrected for its size", "program": "VASP 6.6.1, with our DFT code for the band gap and the permittivities, and pydefect 0.10.1 for the correction"}, "notes": ["Charges from +1 to −1 were calculated, in a supercell of 50 atoms whose images lie 12.5 Å apart. There, at one mean-value k-point, away from Γ, VASP relaxed ten defect structures with PBEsol, and then, with r²SCAN+rVV10, the best at each charge that the defect held. A relaxation stops, often at its first step in the second functional, once it is predicted to gain under 4 meV more in the first or 8 meV in the second, and that gain is counted. One that runs out of steps may have up to 50 meV left. The size correction (after Kumagai and Oba) uses a static permittivity of 6.2 to 8.0 by axis.", "Only the nearest neighbours are listed, so longer bonds may be left out.", "A shallow level's depth isn't the hybrid's own, since the model takes its mass and permittivity from the study in r²SCAN.", "The remaining notes are on the crystal's structure and ground state.", "Without spin–orbit coupling, the gap in r²SCAN+rVV10 of a compound of Pb, Bi or Po can be far wider than the real one, as it is in PbTe and Bi₂Te₃.", "With spin–orbit coupling a gap in r²SCAN+rVV10 is usually too narrow, so it needn't be nearer the real one than the gap without."], "caution": "Some of these results are doubtful; see the notes after them.", "structure": {"cell": {"a": 20.584, "b": 4.78, "c": 9.294, "beta": 106.03}, "sites": [["Sr", "4i", 0.1651, 0, 0.1063], ["Sr", "4i", 0.4955, 0, 0.7559], ["Bi", "2a", 0, 0, 0], ["I", "2c", 0, 0, 0.5], ["I", "4i", 0.3322, 0, 0.1509], ["I", "4i", 0.3278, 0, 0.6485]], "relaxed_in": "r²SCAN+rVV10", "starting_structure": "a calculated one from the Open Quantum Materials Database"}, "values": {"host_band_gap_eV": 1.99, "stable_charges": [1, 0], "transition_levels": [{"charges": "+1/0", "above_valence_band_eV": 1.88, "below_conduction_band_eV": 0.11, "kind": "shallow donor"}]}, "ground_state": {"method": "r²SCAN+rVV10", "program": "our DFT code", "energy_above_hull_meV_per_atom": 7, "magnetic_order": "none"}, "repeats": [{"of": "the study of a defect in HSE06", "report": ["Our DFT code repeated one HSE06 run for each charge that counts, on the structure that was picked from VASP's runs, with its own PAW files. Counting from the valence-band top, it has (+1/0) shallow, about 0.11 eV from the conduction-band bottom by a hydrogen-like model (shallow, about 0.11 eV from the conduction-band bottom by a hydrogen-like model). VASP's values are in brackets. Any hydrogen-like estimate comes from our DFT code's own mass. The gap, the step from the supercell's k-point to the true valence-band top and the permittivity weren't repeated. Our DFT code's orbitals weren't examined, so VASP's runs decide which states count. A shallow level is a hydrogen-like estimate, and the search for a deeper state wasn't repeated.", "VASP finds no acceptor level, and the states that our DFT code repeated give none.", "The repeat doesn't remove any doubt that the notes give."], "run_times": {"this_calculation": ["Our DFT code, HSE06 single point, 2 runs (50 atoms, 1 k-point): 3.0 min (charged cell) and 3.1 min on 16 vCPUs (Intel Xeon).", "pydefect, finite-size charge corrections: 2 s on 4 vCPUs (Intel Xeon).", "Our DFT code, r²SCAN+rVV10 single point with band energies (10 atoms, 48 k-points, bands at 26 k-points): 10 s on 16 vCPUs (Intel Xeon).", "Together these used 1.7 vCPU-hours."]}}], "notes_on_the_results": {"notes": ["VASP then ran HSE06 on two of the defect's structures and on the perfect cell, with the atoms held. Those are the states that were stable in r²SCAN or might become so, and the hybrid hasn't tested any other charge. The valence-band top is the perfect cell's highest level, moved by r²SCAN's step from its k-point to the true top, and the gap of 2.0 eV is HSE06's by our DFT code. These values leave out spin–orbit coupling, which narrows the ground state's gap by 0.28 eV.", "As the Fermi level rises through the gap, the defect's charge goes from +1 to 0. (+1/0) is shallow: no deeper state of its electron was found, and a hydrogen-like model with a calculated band mass of 0.42 free-electron masses binds it by roughly 0.11 eV. No negative state was found to be stable in the gap.", "Counting from the valence-band top, the study from r²SCAN+rVV10's energies, in the same gap, has (+1/0) shallow, about 0.11 eV from the conduction-band bottom by a hydrogen-like model.", "At a charge of +1, it has 6 Sr at 3.34 Å, where Bi had 6 Sr at 3.28 Å.", "In HSE06 some of the charge is in a band at a charge of 0, so that state is left out.", "At a charge of −1 the extra electrons spread widely from each of the search's usual starting structures that settled in PBEsol, whose conduction band lies too low. So four distorted starting structures were relaxed again at a k-point where that band lies 0.32 eV higher. None gave a settled structure with those electrons localised in the gap. A DX centre isn't ruled out.", "These further numbers aren't settled. A state at a charge of 0 isn't counted, since some of the charge is in a band. If it is counted, then by HSE06's own states, at +1 and 0, (+1/0) lies 0.14 eV below the conduction-band bottom. The energy of so spread an electron depends on the cell. At its one k-point, the perfect crystal's lowest empty level lies 0.21 eV above the conduction-band bottom, and the electron gains up to 0.06 eV by exchange with itself."], "on_the_method": {"known_error": "Twenty donors' levels were 0.13 eV from measured ones on average, but the eight deeper than 0.1 eV were 0.3 off and the worst 1.2."}}, "run_times": {"this_property": ["Our DFT code, r²SCAN single point, 2 runs (10 atoms): 7 s (24 k-points) and 32 s (96 k-points) on 4 vCPUs.", "Our DFT code, r²SCAN single point with band energies (10 atoms, 24 k-points, bands at 74 k-points): 14 s on 16 vCPUs (Intel Xeon).", "Our DFT code, r²SCAN single point with band energies, 2 runs (10 atoms): 13 s (48 k-points, bands at 4 k-points) and 30 s (24 k-points, bands at 37 k-points) on 4 vCPUs (Intel Xeon).", "Our DFT code, HSE06 single point with band energies (10 atoms, 30 k-points, bands at 2 k-points): 2.5 min on 16 vCPUs (Intel Xeon).", "Our DFT code, r²SCAN DFPT Γ-point phonons, permittivity and Born charges with their ground state (10 atoms, 36 k-points, further k-points of its own for the field's response): 2.2 min on 16 vCPUs (Intel Xeon).", "pydefect, finite-size charge corrections, 10 runs: 2 to 4 s each on 4 vCPUs, summing to 22 s.", "Its runs, timed or not, include those on the perfect crystal, and the semilocal search for the defect's structures."]}}